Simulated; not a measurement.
{"formula": "LuFe4Al8", "space_group": "I4/mmm", "property": "relaxed structure and formation energy", "method": {"name": "r²SCAN", "program": "dft", "known_error": "On magnetic metals in our tests, it missed measured formation enthalpies by 0.08 eV per atom and volumes by 2% on average. Its competing phases and elements may have used one too. Put on one zero, their energies agreed within 0.13 meV per atom in nine of ten, but about one magnetic run in fifty ended in another state."}, "notes": ["A learned potential took the relaxation's first steps, and DFT finished it. No distortion of lower symmetry was looked for, except any that an order of spins or orbitals brings, so the crystal may be unstable against one.", "The hull is built from a list of measured and predicted phases of these elements, in the same method. Most of those were relaxed by a learned potential and then loosely by DFT, which in a few left the potential's cell as it was.", "In our tests the cohesive energies of 22 transition metals missed by 0.4 eV per atom on average, and a compound carries its elements' errors in proportion.", "The states at the Fermi level are averaged over about 0.1 eV.", "A label such as Al1 counts that element's sites, in the structure's order.", "Our list of phases has no other structure of this formula, so none was compared.", "r²SCAN puts the magnetic metals Cr, Fe and Co too low in energy beside many of their compounds, so one that has been made can seem unstable, most of all where that element is among its competing phases. In our tests, the formation energies of CoSb, Co₂P, Zr₂Co, HfCo₂, FeGe, FeSi and Cr₃Si lay about 0.1 to 0.2 eV per atom above measured ones, but those of Pt's alloys with Cr or Fe (CrPt₃, FePt, FePt₃ and Fe₃Pt) lay about as far below.", "r²SCAN can give a metal moments that are too large, or that the real one lacks, and can choose the wrong order."], "structure": {"cell": {"a": 8.656, "c": 4.982}, "sites": [["Lu", "2a", 0, 0, 0], ["Fe", "8f", 0.25, 0.25, 0.25], ["Al", "8i", 0.3401, 0, 0], ["Al", "8j", 0.2797, 0.5, 0]], "relaxed_in": "r²SCAN", "before_relaxation": {"source": "a measured one from the Crystallography Open Database", "space_group": "I4/mmm", "cell": {"a": 8.726, "c": 5.044}, "sites": [["Lu", "2a", 0, 0, 0], ["Fe", "8f", 0.25, 0.25, 0.25], ["Al", "8i", 0.3405, 0, 0], ["Al", "8j", 0.2807, 0.5, 0]]}}, "values": {"formation_energy_eV_per_atom": -0.375, "energy_above_hull_meV_per_atom": 0, "cohesive_energy_eV_per_atom": 4.35, "band_gap_eV": 0.0, "states_at_fermi_level_per_eV_per_atom": 0.45, "unenhanced_sommerfeld_coefficient_mJ_per_K2_per_mol_of_atoms": 1.06, "density_g_per_cm3": 5.46, "volume_Å3_per_atom": 14.36, "magnetic_order": "ferromagnetic", "kind_of_order_is_decided_in_this_method": true, "net_moment_μB_per_formula_unit": 6.82, "dimensions_of_bonding": 3, "is_polar": false, "nearest_neighbours_Å": {"Fe–Fe": 2.49, "Fe–Al": 2.51, "Lu–Al": 2.94}, "neighbours": {"Lu": "12 Al (4 at 2.94 and 8 at 3.14 Å) and 8 Fe at 3.30 Å", "Fe": "2 Fe at 2.49 Å, 8 Al (4 at 2.51 and 4 at 2.62 Å) and 2 Lu at 3.30 Å [icosahedron]", "Al1": "4 Fe at 2.62 Å, 9 Al (5 at 2.70 to 2.79 and 4 at 3.17 Å) and 1 Lu at 2.94 Å", "Al2": "4 Fe at 2.51 Å, 6 Al (4 at 2.70 and 2 at 2.79 Å) and 2 Lu at 3.14 Å [distorted icosahedron]"}, "lowest_mixture_of_other_formulas": [{"formula": "LuFe3Al9", "space_group": "C2/m", "share_of_atoms": 0.5, "formation_energy_eV_per_atom": -0.334, "structure_is_by_analogy": true}, {"formula": "LuFe5Al7", "space_group": "Imm2", "share_of_atoms": 0.5, "formation_energy_eV_per_atom": -0.358, "structure_is_from": "the Materials Project"}], "energy_above_that_mixture_meV_per_atom": -30}, "measured": ["Measured at an unlisted temperature: a = 8.726 Å and c = 5.044 Å (Yanson et al., Zeitschrift für Kristallographie - New Crystal Structures 212, 505, 1997; COD 8104154). The relaxed volume is 2.8% smaller. In the measured cell, the relaxed fractional coordinates put every atom within 0.01 Å of its measured place.", "The measured magnetic order is antiferromagnetic, by magnetic measurements (Andrzejewski et al., Acta Physica Polonica A, 2006).", "A real order can be non-collinear, or repeat over a longer distance than any of the few arrangements that are calculated.", "Measured: volume 14.77 Å³/atom (diffraction)."], "notes_on_the_results": {"notes": ["The formation energy is relative to hcp Lu (ferromagnetic in r²SCAN, unlike the real metal; the moments lower it by about 25 meV per atom), ferromagnetic bcc Fe and fcc Al.", "The relaxed crystal is itself among the listed phases, one from the Materials Project, and the Materials Project or the COD lists a sample in its space group."]}, "run_times": {"relaxation_and_ground_state": ["r²SCAN single point, 4 runs (13 atoms): from 11 s (45 k-points, spin-polarised) to 21 s (256 k-points, spin-polarised, light settings) on 4 vCPUs (AMD EPYC), summing to 66 s.", "r²SCAN single point, 12 runs (spin-polarised): from 8 s (13 atoms, 256 k-points, light settings) to 48 s (26 atoms, 320 k-points) on 16 vCPUs (AMD EPYC), summing to 3.5 min.", "r²SCAN relaxation, 3 runs (spin-polarised): from 12 s (13 atoms, 256 k-points, 5 steps) to 55 s (26 atoms, 108 k-points, 4 steps) on 16 vCPUs (AMD EPYC), summing to 81 s.", "r²SCAN single point, 4 runs (spin-polarised, light settings): from 18 s (13 atoms, 256 k-points) to 24 s (26 atoms, 128 k-points) on 16 vCPUs (AMD EPYC), summing to 78 s.", "r²SCAN single point with band energies (13 atoms, 640 k-points, bands at 140 k-points, spin-polarised): 22 s on 16 vCPUs (AMD EPYC).", "Together these used 1.8 vCPU-hours."]}}